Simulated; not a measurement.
{"formula": "FrOsF6", "space_group": "R-3", "property": "refractive index and optical absorption", "method": {"name": "r²SCAN by independent particles, moved to HSE06's gap, without excitons, local fields, phonons or spin–orbit coupling", "program": "dft", "known_error": "We have no test on magnets, and in our tests on 54 other crystals with direct gaps over 1.2 eV, it missed the refractive index measured below the gap by 3% on average."}, "notes": ["In a magnet one shift for all transitions is crude, and those within an ion's own shell, which colour many such crystals, are missing. If p, d or f levels of Os form a band edge, spin–orbit coupling mixes them, which can brighten a weak or forbidden transition, though not one that parity forbids.", "Spin–orbit coupling, which is left out, may change the gap and this spectrum.", "The onsets share the error of HSE06's gap. In our one test on a magnet of a 4d or 5d metal HSE06's gap was about 2 eV wider than the measured one, and in 44 magnetic insulators of 3d metals it missed by 0.7 eV on average.", "The remaining notes are on the crystal's structure and ground state.", "Nearly all the compounds of Fr from which the hull is built are copies of like elements' compounds, so a missing competing phase is likelier than usual.", "With spin–orbit coupling a gap in r²SCAN is usually too narrow, so it needn't be nearer the real one than the gap without.", "The magnetic orders were compared without spin–orbit coupling, which is strong on Os, and can change which is lowest.", "r²SCAN can choose the wrong magnetic order, or give one to a crystal that really has none."], "caution": "The crystal's structure or ground state is in some doubt; see the notes after the results.", "values": {"refractive_index_at_long_wavelengths": 1.59, "electronic_permittivity": 2.51, "refractive_index_at_589_nm": 1.6, "refractive_index_at_589_nm_by_polarisation": {"across c": 1.6, "along c": 1.61}, "birefringence_at_long_wavelengths": 0.012, "birefringence_at_589_nm": 0.012, "abbe_number": 45, "onset_of_direct_absorption_at_1_per_μm_eV": 3.82, "onset_above_band_gap_eV": 0.0, "onset_of_direct_absorption_at_10_per_μm_eV": 6.57, "direct_absorption_at_589_nm_per_μm": 0, "efficiency_of_an_ideal_solar_cell_0.5_μm_thick_by_direct_absorption_percent": 0.1}, "structure": {"cell": {"a": 7.963, "c": 8.182}, "sites": [["Fr", "3a", 0, 0, 0], ["Os", "3b", 0, 0, 0.5], ["F", "18f", 0.0463, 0.2113, 0.6353]], "relaxed_in": "r²SCAN", "starting_structure": "a guess, made by putting other elements into another crystal's structure, with its cell estimated from like compounds, by learned potentials and a fit to DFT's volumes"}, "ground_state": {"method": "r²SCAN", "program": "dft", "energy_above_hull_meV_per_atom": 0, "magnetic_order": "antiferromagnetic"}, "notes_on_the_results": {"notes": ["Every transition is moved up by 1.54 eV, which makes the least direct gap 3.82 eV, as in HSE06. That is also its band gap.", "The transition across r²SCAN's least direct gap is forbidden or nearly so: its Kane energy 2|p|²/m is under 0.01 eV. The first transition at that point whose mean Kane energy is 1 eV or more lies 2.87 eV higher.", "Up to 11 eV, the mean ε₂, smoothed by 0.1 eV, has peaks of 7.4 at 6.8 eV, 0.42 at 7.8 eV, 2.7 at 9.9 eV and 3.9 at 10.8 eV.", "The remaining notes are on the crystal's structure and ground state.", "Without a U, the gap in r²SCAN of a compound with moments on an open d shell can be several times too narrow."]}, "run_times": {"this_property": ["HSE06 single point with band energies (16 atoms, 3×3×3 k-mesh, bands at 3 k-points, spin-polarised): 33 s on 32 vCPUs (Intel Xeon).", "r²SCAN single point with independent-particle optics, 2 runs (16 atoms, 162 k-points, spin-polarised): 29 s (1 k-point for the optics, 36 empty bands) and 7.1 min (69 empty bands, k·p interpolation between the k-points) on 16 vCPUs (Intel Xeon).", "Together these used 2.3 vCPU-hours."]}}